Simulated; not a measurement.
{"material": "amorphous Ge₄₄Sb₁₄Te₃₁Se₁₁", "nominal_atomic_percent": {"Ge": 44.0, "Sb": 14.0, "Se": 11.0, "Te": 31.0}, "how_its_cells_were_made": "A learned potential (a NEP) cooled 6 melts of about 100 atoms (starting temperature 1200 K) at 0.7 K/ps, under 0.3 GPa, and another, PET-MAD, annealed them. VASP, in r²SCAN+rVV10 without spin, then relaxed each glass's atoms and volume at 0 K. The melts were cooled under a load, which was chosen to bring six trial glasses near their measured densities. So fast a quench leaves more disorder than a real glass has, and the composition may really crystallise or unmix.", "cell": "Number 3 of 6. One cell's values scatter about the glass's.", "atoms_in_the_cell": {"Ge": 44, "Sb": 14, "Se": 11, "Te": 31}, "structure": {"method": "A learned potential's quench, last relaxed in r²SCAN+rVV10 by our DFT code.", "cubic_cell_side_angstrom": 14.377, "positions_angstrom": {"Ge": [[10.76, 2.09, 8.99], [13.75, 5.5, 0.38], [7.95, 1.24, 12.44], [6.67, 14.18, 4.72], [13.98, 9.21, 12.65], [0.07, 5.43, 5.52], [10.98, 0.02, 10.66], [13.48, 11.27, 11.41], [3.6, 5.12, 10.69], [12.31, 10.49, 9.36], [6.97, 11.88, 13.71], [6.56, 3.05, 11.48], [4.25, 1.68, 3.74], [14.15, 7.61, 1.72], [12.97, 12.8, 6.91], [14.37, 1.06, 4.08], [3.62, 8.95, 9.19], [1.19, 5.92, 7.71], [11.06, 8.36, 6.71], [7.2, 3.29, 0.37], [5.72, 9.65, 14.13], [11.11, 6.14, 7.88], [10.17, 1.46, 5.2], [10.67, 4.19, 11.72], [2.04, 8.84, 13.05], [3.9, 11.6, 5.17], [8.3, 2.53, 2.48], [3.2, 7.53, 11.22], [4.45, 3.79, 12.61], [9.49, 11.6, 5.24], [8.87, 5.25, 7.42], [9.15, 10.11, 7.32], [1.17, 3.34, 4.61], [3.4, 7.02, 7.46], [13.3, 9.22, 7.44], [1.58, 1.43, 7.94], [0.24, 3.39, 11.87], [1.84, 2.53, 0.84], [6.74, 11.56, 7.81], [13.92, 7.54, 4.21], [3.92, 11.97, 10.94], [8.06, 11.01, 3.17], [7.22, 14.27, 0.02], [4.21, 5.65, 14.32]], "Sb": [[7.01, 7.8, 5.76], [12.6, 9.51, 0.54], [0.86, 13.2, 11.95], [2.53, 1.91, 12.64], [11.72, 0.56, 3.09], [13.09, 7.0, 11.37], [13.59, 13.68, 14.38], [6.09, 1.8, 9.06], [8.53, 10.94, 11.75], [8.48, 8.92, 13.71], [12.29, 4.29, 9.45], [1.56, 3.89, 9.5], [5.08, 9.13, 2.35], [4.99, 5.09, 8.43]], "Se": [[3.47, 10.77, 13.29], [2.22, 10.88, 9.45], [8.77, 13.8, 6.08], [0.2, 7.77, 8.96], [8.38, 5.57, 5.12], [7.63, 8.62, 2.98], [8.88, 11.17, 0.84], [1.04, 5.53, 13.06], [5.3, 10.05, 6.52], [8.72, 2.88, 7.88], [10.52, 11.85, 8.56]], "Te": [[7.63, 14.09, 10.25], [5.57, 11.98, 2.92], [4.9, 13.6, 6.71], [13.73, 0.48, 10.25], [5.96, 10.12, 10.08], [10.55, 1.75, 12.83], [10.88, 8.46, 10.34], [5.25, 1.4, 0.77], [11.36, 6.0, 13.65], [7.16, 6.91, 8.67], [0.04, 11.43, 1.46], [6.74, 2.54, 4.73], [11.93, 12.09, 4.4], [4.4, 6.84, 5.04], [1.69, 0.24, 2.17], [11.33, 7.83, 4.18], [3.49, 0.75, 9.85], [0.67, 9.58, 5.49], [0.99, 13.66, 5.77], [12.11, 4.49, 6.02], [12.25, 1.08, 6.94], [11.48, 12.21, 12.86], [3.0, 4.03, 2.77], [5.47, 7.38, 12.58], [2.28, 8.05, 1.19], [13.65, 3.04, 1.17], [8.81, 14.31, 2.16], [10.69, 3.48, 2.67], [3.21, 2.81, 6.21], [8.2, 5.09, 11.6], [6.29, 5.42, 1.61]]}}, "density": {"method": "The volume that VASP's r²SCAN+rVV10 gave after the learned potential's quench.", "known_error": "It was about 4% under the measured density in 32 chalcogenide glasses and films.", "g_per_cm3": 5.43}, "thermal_conductivity": {"method": "Calculated by the harmonic theory of Allen and Feldman, in r²SCAN+rVV10 without spin, by our plane-wave PAW DFT code. That relaxed the cell's atoms again at its volume, to 0.003 eV/Å, and found its force constants by perturbation theory, at 300 eV and Γ. They were interpolated to 4×4×4 wavevectors. The long-ranged forces of the Born charges are left out in this cell, where the filled and empty levels at that k-point, which may be a defect's, lie within 0.5 eV, and the levels there are smeared by 0.05 eV. A mode's diffusivity sums its couplings to the others by the heat flux, and we gave that sum's delta function a Gaussian's standard deviation of 0.35 meV, which is four spacings of the lower half of the modes. The modes have Bose–Einstein statistics, and the structure is frozen at every temperature. Anharmonicity, the long free paths of sound waves, any electrons' heat and a film's interfaces are left out.", "known_error": "It usually reads low, and it failed its check on changes. For about 35 chalcogenide glasses and films at room temperature, it gave a median of about 0.75 of the measured value, and 0.6 to 1.15 for eight in ten. Most bulk selenides read about 0.7, as did Ge₂Sb₂Te₅, the best-measured film, while one laboratory's films and two Te-rich glasses mostly read high. It followed the changes among bulk Ge–Ga–Se glasses, but among like tellurides it did worse than assuming none. Other temperatures are unchecked, and many such glasses soften or crystallise below 600 K.", "at_300_k_w_per_m_k": 0.161, "along_x_y_and_z_at_300_k_w_per_m_k": [0.159, 0.158, 0.167], "by_temperature_w_per_m_k": {"100 K": 0.148, "150 K": 0.156, "200 K": 0.159, "250 K": 0.16, "300 K": 0.161, "400 K": 0.162, "500 K": 0.162, "600 K": 0.163}}, "run_times": ["r²SCAN+rVV10 relaxation, perturbation theory and Allen–Feldman sums in our DFT code (100 atoms): 886 s on 16 vCPUs (AMD EPYC)."]}